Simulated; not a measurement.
{"formula": "Ba5(BO3)3F", "space_group": "Pnma", "property": "an insulator's quasiparticle gap, as photoemission measures it", "method": {"name": "G₀W₀, starting from the crystal as relaxed in r²SCAN", "program": "dft", "settings": {"start": "PBE"}, "as_run": ["G₀W₀ from PBE, by the DFT code, on the structure that r²SCAN relaxed in the DFT code, with the screening's full dependence on frequency and without spin–orbit coupling or phonons."], "by_quantity": ["band gap, least direct gap: G₀W₀ from PBE"], "in_general": "One step of many-body perturbation theory corrects a starting functional's band edges for screened exchange and correlation. Excitons, phonons and spin–orbit coupling, which usually lower absorption edges, are left out. Started from r²SCAN it averaged 0.1 eV above 24 simple solids' measured gaps, and started from HSE06 0.3, scattering by 0.2. From r²SCAN, shallow filled d levels left gaps too narrow, by 1.4 eV in CuCl and 0.5 in ZnO, probably partly because our basis is incomplete. The DFT code calculates the quasiparticle levels. Our own scripts extrapolate them in plane waves and k-points, interpolate the corrections onto the crystal's denser bands, and for heavy atoms may estimate spin–orbit coupling from its effect in r²SCAN.", "caveats": ["One step of GW depends on its start. From PBE it usually leaves gaps too narrow, most with shallow filled d levels, or where it more than doubles PBE's gap."]}, "notes": ["G₀W₀ from PBE, by the DFT code, on the structure that r²SCAN relaxed in the DFT code, with the screening's full dependence on frequency and without spin–orbit coupling or phonons."], "caution": "Some of these results are doubtful; see the notes after them.", "structure": {"cell": {"a": 7.634, "b": 14.835, "c": 10.304}, "sites": [["Ba", "4c", 0.2125, 0.25, 0.021], ["Ba", "8d", 0.0258, 0.6103, 0.2525], ["Ba", "8d", 0.2463, 0.1194, 0.3739], ["B", "4c", 0.2212, 0.25, 0.6145], ["B", "8d", 0.1986, 0.0403, 0.0602], ["O", "4c", 0.067, 0.25, 0.5452], ["O", "4c", 0.2194, 0.25, 0.7493], ["O", "4c", 0.3801, 0.25, 0.5507], ["O", "8d", 0.0919, 0.0892, 0.1429], ["O", "8d", 0.2211, 0.0374, 0.6048], ["O", "8d", 0.2252, 0.0681, 0.9332], ["F", "4c", 0.3958, 0.25, 0.2356]], "relaxed_in": "r²SCAN", "starting_structure": "a measured one from the Crystallography Open Database"}, "values": {"band_gap_by_G₀W₀_from_PBE_in_eV": 6.39, "least_direct_gap_by_G₀W₀_from_PBE_in_eV": 6.39, "excess_of_the_least_direct_gap_over_the_band_gap_by_G₀W₀_from_PBE_in_eV": 0}, "notes_on_the_results": {"notes": ["Band gap by G₀W₀: 6.39 eV, direct, at Γ. Other k-points, in another valley or along a flat band, lie so near an edge in energy that whether the gap is direct is too close to tell. Taken at face value, the valence band is 0.03 eV lower at the zone-boundary point k = (0.5, 0, 0) than at Γ. Here k is in the reciprocal axes of the conventional cell.", "In PBE, G₀W₀'s two edge states lie 4.15 eV apart. With bare exact exchange in place of PBE's exchange and correlation they would lie 13.8 eV apart, so screening takes back 7.4 eV. The quasiparticles' weights Z are 0.77 at the top and 0.85 at the bottom.", "Convergence: 4 k-points, with the screening and the empty bands cut off at 100 eV, give an unconverged 5.76 eV. Extrapolating the mesh, from 2 and 4 points, changes that by −0.01 eV. Extrapolating the basis, by runs with harder PAW files and cutoffs of up to 220 eV on a coarser mesh, and by a remainder that is fitted to higher cutoffs in small cells, changes it by +0.64 eV. The numerical error is about ±0.11 eV, mostly from the basis.", "Spin–orbit coupling changes r²SCAN's gap by under 0.02 eV."], "on_the_method": {"caveats": ["The numerical error is about ±0.11 eV, mostly from the basis."], "uncertainty_of_the_calculation": {"band gap": "0.11 eV"}}}, "run_times": {"this_calculation": ["G₀W₀@PBE quasiparticle energies with their ground state, 3 runs (72 atoms): from 6.5 min (1 k-point, 2,890 bands, 100 eV screening cutoff) to 33 min (1 k-point, 3,091 bands, 105 eV screening cutoff) on 16 vCPUs, summing to 59 min.", "G₀W₀@PBE quasiparticle energies with their ground state, 3 runs (72 atoms): from 16 min (1 k-point, 5,856 bands, 165 eV screening cutoff) to 2.6 h (1 k-point, 8,887 bands, 220 eV screening cutoff) on 60 vCPUs (AMD EPYC), summing to 3.1 h.", "G₀W₀@PBE quasiparticle energies with their ground state, out of memory (72 atoms, 1 k-point, 260 eV screening cutoff): 5 s on 60 vCPUs (AMD EPYC).", "r²SCAN+SOC single point with band energies (72 atoms, 12 k-points, with a search for the band edges over many further k-points): 2.0 min on 16 vCPUs (AMD EPYC).", "Together these used 203 vCPU-hours."]}}